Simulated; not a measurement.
{"formula": "Sc2IrPt", "space_group": "P4/mmm", "property": "Mössbauer parameters", "of": {"nucleus": "193Ir"}, "method": {"name": "r²SCAN", "program": "dft", "known_error": "These runs use's own PAW data, which differ from the ground state's."}, "notes": ["Spin–orbit coupling is left out, which can move the gradients at and beside Ir and Pt. In our tests it moved some heavy elements' by next to nothing, and Bi's in Bi₂Se₃ by over half."], "caution": "The crystal's structure or ground state is in some doubt; see the notes after the results.", "structure": {"cell": {"a": 3.189, "c": 6.737}, "sites": [["Sc", "2g", 0, 0, 0.2456], ["Ir", "1c", 0.5, 0.5, 0], ["Pt", "1d", 0.5, 0.5, 0.5]], "relaxed_in": "r²SCAN", "starting_structure": "a calculated one from the Alexandria database"}, "values": {"sites": {"Ir": {"isomer_shift_mm_per_s": 1.24, "quadrupole_splitting_mm_per_s": 1.13, "Vzz_1e21_V_per_m2": 7.33, "asymmetry": 0, "Vzz_axis": "along c"}}}, "ground_state": {"method": "r²SCAN", "program": "dft", "energy_above_hull_meV_per_atom": 13, "magnetic_order": "none"}, "notes_on_the_results": {"notes": ["The parameters are for atoms at rest. Velocities are for the γ ray of 73 keV. The splitting has the sign of eQVzz, for the ground level's tabulated quadrupole moment Q of +751 mb (Stone, IAEA, INDC(NDS)-0833, 2021).", "By Löwdin's projections in the DFT code, Ir's d orbitals hold 8.13 electrons, and dxy + dx²−y² − (dxz + dyz)/2 − dz² is −0.10, with z along the axis of Vzz. These counts move charge from anions to cations, so they compare only between sites with like neighbours, and to about 0.03 electron. A positive imbalance makes Vzz more positive, but uneven p orbitals, which aren't counted, often outweigh it.", "The isomer shift is against Ir metal, from the density at the nucleus by a straight line that is fitted to the measured shifts of 7 sites. So few sites make the known error itself unsure, and five of them are complex ions, which we calculated in salts of our own choice.", "The remaining notes are on the crystal's structure and ground state.", "Learned potentials relaxed some other structures of this formula and put them higher, and DFT didn't calculate them, so one may still be lower."]}, "run_times": {"this_property": ["r²SCAN single point with electric field gradients (4 atoms, 14,872 k-points): 3.0 min on 4 vCPUs (Intel Xeon).", "r²SCAN single point with electric field gradients on a coarser k-mesh as a check (4 atoms, 5,776 k-points): 61 s on 4 vCPUs (Intel Xeon).", "r²SCAN single point (4 atoms, 3,072 k-points): 19 s on 4 vCPUs (AMD EPYC).", "Together these used 17 vCPU-minutes."]}}